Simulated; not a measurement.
{"what": "Modifying a surface, as before an etch: Cl replaced by F, on Ge(100)-(2×1), with one Cl on each dimer atom", "coverage": "4 exchanges in the cell, which is 3.1 per nm², or 1/2 for each (1×1) cell of the unreconstructed face", "series": "The coverage changes, through 1, 2, 4, 6 and 8 in the cell.", "method": "Plane-wave PAW DFT in our DFT code, with a smooth cutoff centred on 570 eV, a Γ-centred 3×3 mesh, a dipole correction, and Gaussian smearing of 0.02 eV, extrapolated to zero. Slabs and gases were relaxed in r²SCAN+rVV10. RPBE, rev-vdW-DF2 and HSE06 are single points on the r²SCAN+rVV10 structures and lattice, and of those only rev-vdW-DF2 has dispersion. The cell keeps the untreated lattice, so a modified layer can be strained. Energies have no zero-point, thermal or spin–orbit terms, and none is a barrier. Each slab's energy had a search for lower electronic states, spin-polarised ones included (a lighter one in HSE06). Each gas is the lowest of a few shapes, in each functional's own lowest spin, which needn't be the measured ground state.", "starting_surface": "Cl₈Ge₅₆H₁₆, over 128.0 Å². The slab was cut from the bulk crystal, with 7 atomic layers and an H-capped back. The lowest 2 layers and their H are held.", "search": "Basin hopping with short anneals, on the learned potentials PET-MAD-XS and PET-MAD-S (1.6), which have no spin, tried 6,874 structures, with the added atoms on the surface, in its bonds and beneath it. The lowest structures on like materials were also tried here, first on a learned potential. The surface's own atoms could move, but none was added or lost beyond the exchange, which fixes only the net composition. A structure didn't count if a molecule had come off, if two like added atoms had bonded, if one lay among the held atoms, or if it stood over 6 Å above the starting top. DFT calculated 16 of them and relaxed 7, with PET-MAD-S choosing the optimiser's steps. The lowest in this cell needn't be the real surface's form, nor one that it can reach.", "known_errors": "This kind's check against measurements passed for structures, and missed for energies and levels. In r²SCAN+rVV10, 25 bond lengths of adatoms on metals, Si and Ge were off by a mean 1.3% (0.03 Å), and the commonest site was right in all 30 layers, though for I on Ni(100) the lowest structure was a rebuilt one, and not the measured overlayer. It overbound H, O, Cl and I on metals by a mean 12% of the bond to the free atom (0.41 eV in 14 cases, against a mark of 8%), and by 28% in the four with a halogen. On those 14, rev-vdW-DF2 erred by 12% and RPBE by 5%. They take the lowest calculated coverage, which can be below the measured one. In r²SCAN+rVV10, eight changes of a work function, ionisation energy or electron affinity were off by a mean 38% (0.51 eV, against a mark of 25%), and 11 of 12 measured signs were right. The largest error was 87% (2.6 eV), for O on diamond, where the search found a rebuilt layer that the real surface needn't have. No binding energy was checked on a semiconductor. Against nine measured enthalpies of reactions among main-group gases, the bare electronic energies were off by a mean 2% (0.16 eV) in r²SCAN+rVV10, 8% in RPBE, 5% in rev-vdW-DF2 and 2% in HSE06. Against four of tungsten's fluorides, which also lack spin–orbit coupling, r²SCAN+rVV10 overbound by a mean 7% (0.9 eV). Removal energies haven't been checked against measurements, and aren't etch rates. They can jump by several eV between coverages, with how well the hole heals. Of about 1,600 whose remaining atoms another calculation also reached, a fifth were over 10% lower with the rest in its lowest known form. RPBE's removal energies can be far below the others'. In one test each on Si, TiN and HfO₂, relaxing the slabs in RPBE at its own volume raised them by 1, 5 and 19% (up to 0.65 eV), which closed under a fifth of that difference. A second search, twice as hard and from another seed, ended over 0.05 eV a cell above or below the first in 3 of 78 plain overlayers, and in 33 of 76 rebuilt layers. Those 33 differed by a median 3% of the mean reaction energy (0.04 eV), and four by over 10%. On the same structures and one k-point, VASP differed from our DFT code by a mean 0.7% in both 173 reaction energies (0.01 eV) and 100 removal energies (0.03 eV).", "lowest_structure_in_r²SCAN+rVV10": "The added atoms lie on the surface, and break none of its back bonds.", "reaction_energies_eV (negative is downhill)": [{"reaction": "Cl(surface) + HF(g) → F(surface) + HCl(g)", "mean_from_the_starting_surface": {"r²SCAN+rVV10": 0.34, "RPBE": 0.24, "rev-vdW-DF2": 0.37, "HSE06": 0.33}, "methods_on_its_sign": "they agree", "mean_from_2_to_4_in_the_cell": {"r²SCAN+rVV10": 0.34, "RPBE": 0.24, "rev-vdW-DF2": 0.36, "HSE06": 0.33}}, {"reaction": "Cl(surface) + 1/2 F₂(g) → F(surface) + 1/2 Cl₂(g)", "mean_from_the_starting_surface": {"r²SCAN+rVV10": -1.51, "RPBE": -1.55, "rev-vdW-DF2": -1.48, "HSE06": -1.6}, "methods_on_its_sign": "they agree"}], "taking_off_an_atom": {"about": "The energy to take one atom of the surface into the gas, alone or with ligands from within 5 Å. PET-MAD-S ranked up to 12 unlike atoms that have enough within that reach, mostly with only their own and the nearest others, and DFT relaxed what the easiest of those left behind. That had no further search, so each value is an upper bound on its reaction's energy in this cell. A lone atom was taken from a modified site. Bonds and moves are net changes, since a like atom can drop into the hole. Only these products were tried.", "from_this_surface": [{"leaves_as": "GeF(g)", "its_unpaired_electrons_in_r²SCAN+rVV10": 1, "energy_eV": {"r²SCAN+rVV10": 4.46, "RPBE": 3.2, "rev-vdW-DF2": 3.62, "HSE06": 4.32}, "methods_on_the_sign": "they agree", "bonds_cut": {"Ge–Ge": 3}, "its_ligands": "It had 1 of its 1 ligand already.", "atoms_tried": 3, "largest_move_of_the_rest_Å": 1.66}, {"leaves_as": "GeF₂(g)", "its_unpaired_electrons_in_r²SCAN+rVV10": 0, "energy_eV": {"r²SCAN+rVV10": 3.28, "RPBE": 1.8, "rev-vdW-DF2": 2.17, "HSE06": 3.06}, "methods_on_the_sign": "they agree", "bonds_cut": {"Ge–Ge": 3, "Ge–F": 1}, "its_ligands": "It had 1 of its 2 ligands, and took 1 from other atoms.", "atoms_tried": 2, "largest_move_of_the_rest_Å": 1.45}], "from_the_starting_surface": [{"leaves_as": "GeCl(g)", "its_unpaired_electrons_in_r²SCAN+rVV10": 1, "energy_eV": {"r²SCAN+rVV10": 4.75, "RPBE": 3.36, "rev-vdW-DF2": 3.96, "HSE06": 4.51}, "methods_on_the_sign": "they agree", "bonds_cut": {"Ge–Ge": 3}, "its_ligands": "It had 1 of its 1 ligand already.", "atoms_tried": 2, "largest_move_of_the_rest_Å": 1.55, "with_the_rest_in_its_lowest_known_form": {"about": "Another calculation reached a lower structure of the remaining atoms, from another starting surface on the same held atoms. Getting there from this one may take several hops, which weren't calculated.", "energy_eV": {"r²SCAN+rVV10": 4.51, "RPBE": 3.48, "rev-vdW-DF2": 3.78, "HSE06": 4.32}}}]}, "the_modified_layer": {"about": "All in r²SCAN+rVV10, as means over each group. For the surface's own atoms, two numbers are the values before and after the modification. Bonds are judged by distance. A back bond joins two of the starting surface's atoms, other than H and terminal groups, and counts as broken once it's 25% longer or another atom has gone into it. ICOHP (more negative for a stronger covalent bond, and not a bond energy) and the bond order ICOBI come from our DFT code's own, still provisional projection, and compare only between bonds of the same elements. Bader's charges are left out where their basins are in doubt. Löwdin's depend on the projection, and show only trends.", "added_atoms": [{"atoms": "4 F, bonded to 1 Ge", "height_over_those_Å": 1.62, "Bader_charge_e": -0.69, "Löwdin_charge_e": -0.45, "F–Ge": {"length_Å": 1.737, "ICOHP_eV": -7.05, "ICOBI": 0.7}}], "lowest_and_highest_added_atom_over_the_starting_top_Å": [-0.43, -0.42], "mean_distance_to_the_nearest_like_added_atom_Å": {"F": 4.0}, "the_surface's_atoms": [{"atoms": "4 Ge, bonded to 1 F of the added atoms", "rise_Å": -0.03, "Bader_charge_e": [0.52, 0.72], "change_of_Löwdin_charge_e": 0.3, "back_bonds_an_atom": {"before": 3.0, "kept": 3.0}, "kept_back_bonds": {"to": "Ge", "length_Å": [2.473, 2.472], "ICOHP_eV": [-4.98, -5.09], "ICOBI": [0.832, 0.833]}}], "broken_back_bonds_in_the_cell": 0}, "levels_eV": {"about": "The edges are the highest filled and lowest empty levels on the mesh, from the vacuum over the top face. The whole slab's are often states of its untreated back, so the upper half's take only levels with a third or more of their weight above about the starting slab's middle, and can jump by 1 eV or more as a level crosses that share. They are a thin slab's, which may be surface states, and aren't the bulk's ionisation energy or electron affinity.", "edges": {"r²SCAN+rVV10": {"before": {"whole_slab": [-6.4, -5.08], "upper_half": [-6.4, -5.08]}, "after": {"whole_slab": [-6.72, -5.38], "upper_half": [-6.72, -5.38]}}, "HSE06": {"before": {"whole_slab": [-6.65, -4.92], "upper_half": [-6.65, -4.92]}, "after": {"whole_slab": [-7.0, -5.3], "upper_half": [-7.0, -5.3]}}}, "rise_of_the_vacuum_level_over_the_held_atoms'_potential": {"r²SCAN+rVV10": 0.32, "RPBE": 0.3, "rev-vdW-DF2": 0.32, "HSE06": 0.34}}, "other_structures": {"others_that_r²SCAN+rVV10_relaxed_to_within_0.01_to_0.2_eV_a_cell": 0, "some_with_other_sites_or_bonds (which needn't be the next lowest)": [{"r²SCAN+rVV10_energy_above_this_one_eV_a_cell": 0.33, "added_atoms": "3 F bonded to 1 Ge; 1 F bonded to 2 Ge. Broken bonds of the surface's own: 1."}]}, "structure": {"about": "Relaxed in r²SCAN+rVV10, in Cartesian Å, and without its 56 deepest atoms.", "cell": [[11.313, 0.0, 0.0], [0.0, 11.313, 0.0], [0.0, 0.0, 31.0]], "added": ["F 5.76 5.56 12.86", "F 2.93 2.73 12.86", "F 8.59 8.39 12.86", "F 0.10 11.21 12.86"], "others": ["Cl 0.08 5.58 13.24", "Cl 2.90 8.41 13.24", "Cl 5.73 11.24 13.24", "Cl 8.56 2.75 13.24", "Ge 5.16 0.50 11.26", "Ge 10.81 6.16 11.26", "Ge 2.33 8.99 11.26", "Ge 7.99 3.33 11.26", "Ge 6.20 5.11 11.24", "Ge 9.03 7.94 11.24", "Ge 3.37 2.29 11.24", "Ge 0.54 10.77 11.24", "Ge 4.30 4.18 10.01", "Ge 7.13 7.01 10.01", "Ge 9.96 9.84 10.01", "Ge 1.48 1.35 10.01", "Ge 4.18 9.96 9.99", "Ge 1.36 7.13 9.99", "Ge 7.01 1.48 9.99", "Ge 9.84 4.30 9.99"]}, "run_times": ["r²SCAN+rVV10 relaxation of the starting surface in our DFT code, with other functionals' single points (80 atoms): 775 s on 16 vCPUs (AMD EPYC).", "r²SCAN+rVV10 relaxations of a gas in our DFT code, with other functionals' single points, 7 runs (2 to 3 atoms): 93 to 1,851 s each on 8 vCPUs (AMD EPYC).", "relaxations with the treatment undone, on the learned potential PET-MAD-S (1.6): 192 s on 16 vCPUs (Intel Xeon).", "r²SCAN+rVV10 relaxations of the surfaces that products leave behind, in our DFT code, with other functionals' single points (78 atoms): 4,196 s on 16 vCPUs (Intel Xeon).", "HSE06 single points in our DFT code, from r²SCAN+rVV10's states, 2 runs (80 atoms): 105 to 142 s each on one H100.", "a look for atoms to remove, on the learned potential PET-MAD-S (1.6): 32 s on 16 vCPUs (Intel Xeon).", "basin hopping on the learned potentials PET-MAD-XS and PET-MAD-S (1.6), 2 runs (80 atoms): 745 to 764 s each on 16 vCPUs (AMD EPYC, Intel Xeon).", "r²SCAN+rVV10 relaxations of a coverage's candidates in our DFT code, with other functionals' single points (80 atoms): 5,196 s on 16 vCPUs (Intel Xeon).", "relaxations with a learned potential, and not DFT (80 atoms): 1 s on one shared H100.", "r²SCAN+rVV10 relaxations of the surfaces that products leave behind, in our DFT code, with other functionals' single points (78 atoms): 9,114 s on 32 vCPUs (Intel Xeon).", "a look for atoms to remove, on the learned potential PET-MAD-S (1.6): 33 s on 32 vCPUs (AMD EPYC 9755)."]}